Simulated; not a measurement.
{"property": "migration barrier of a dopant or an impurity", "host": "GaP", "host_structure": "zinc-blende", "guest": "Al", "defect": "interstitial Al", "charge": 1, "unpaired_electrons": 0, "choice_of_charge": "A rough first look in r²SCAN tried the charges +3 and +1. This one was taken as the lowest of those over part of the gap. It needn't be the stable one at a given Fermi level.", "definition": "The highest point of the lowest path that was found on which the guest can travel without end in at least one direction, counted from the defect's lowest form (a form is a relaxed local minimum), at a fixed charge and spin. As for diffusion in equilibrium, the path needn't pass through that form, though a guest that starts there has to get out of it first. The guest may take a host atom's site while that atom stays beside it (within 3.3 Å for the lowest form, unless the path has a lower one, and about 4.7 Å on the way, or 0.3 Å more in the larger cell). It leaves out the energy to form the defect, and any trapping at others.", "method": "Plane-wave PAW DFT in our DFT code, on the host's r²SCAN lattice, with the supercell fixed and all atoms free. Forms were relaxed from many starts and joined by climbing-image elastic bands, in r²SCAN at 420 eV, in 64 sites with 2×2×2 k-points. The search then went on from its low forms and hops in 216 sites with one mean-value k-point. In all it took 91 relaxations and 51 bands in r²SCAN. r²SCAN's barrier is from single points on the deciding structures, at 520 eV with 2×2×2 k-points. HSE06's adds to each of those the change from r²SCAN to HSE06 in the 64-site cell, where both relaxed the forms and the bands. HSE06 had no search of its own. The barrier has no spin polarisation. Single points at 420 eV, with the searches' k-points, then tested the lowest form and the highest saddle against r²SCAN's triplet and, if that lay under 2.5 eV above, against a start with opposite spins. Warnings about magnetism can come from those. A charged cell has a uniform background, and no correction, which would nearly cancel in a barrier. There is no zero-point, thermal, spin–orbit or added dispersion term.", "known_errors": "Against measured barriers of interstitials, r²SCAN missed 13 in covalent semiconductors, mostly silicon, by 0.11 eV on average (at worst 0.75 too low); 5 of H, Li and He in TiO₂, SnO₂ and In₂O₃ by 0.42 eV on average (at worst 1.15 too low); and 10 loosely measured ones, most in nitrides, by 0.43 eV on average (at worst 1.15 too low). HSE06 did about as well. None was of a halogen or in HfO₂, ZrO₂ or Al₂O₃, and a measured barrier can include trapping or be along a harder direction. The search can miss a lower form or path. A second one, with other random starts and twice the effort, moved 3 of 97 barriers by over 0.1 eV. VASP, on the same structures, came within 0.02 eV of 18 r²SCAN barriers of closed-shell defects in hosts with a gap, on average, and 0.11 at worst.", "migration_barrier_eV": {"r2SCAN": 1.33, "HSE06": 1.32}, "r2SCAN_barrier_is_for_travel": "in all three dimensions", "directions": {"about": "These are r²SCAN's as relaxed, and those by extent count from form A. Directions and planes are in the conventional cell, and stand for their equivalents, which together may span more dimensions than one path does. All but the lowest had a lighter search, and so are upper bounds.", "r2SCAN_barriers_by_extent_of_travel_eV": {"in all three dimensions": 1.32}, "if_it_never_rests_on_a_host_site": {"r2SCAN_barrier_eV": 1.11, "from_a_form_whose_r2SCAN_energy_is_eV": 0.71, "which_is": "Al between the sites. Nearest to the guest are 4 P at 2.39 Å and 6 Ga at 2.86 to 2.87 Å."}}, "path": {"about": "Structures and energies here are r²SCAN's as relaxed, before the final single points, and energies count from form A. A letter stands for all of a form's copies by symmetry, and a hop may be taken either way. Up to five of the lowest forms are listed, with those on the path. Other atoms than those named may lie well off their sites.", "forms": {"A": {"r2SCAN_energy_eV": 0.0, "is": "Al on a site of Ga, with a displaced Ga atom 2.5 Å from it. Nearest to the guest are 4 P at 2.34 to 2.43 Å and 1 Ga at 2.55 Å."}, "B": {"r2SCAN_energy_eV": 0.11, "is": "Al on a site of Ga, with a displaced Ga atom 2.8 Å from it. Nearest to the guest are 4 P at 2.34 to 2.44 Å and 1 Ga at 2.82 Å."}, "C": {"r2SCAN_energy_eV": 0.71, "is": "Al between the sites. Nearest to the guest are 4 P at 2.39 Å and 6 Ga at 2.86 to 2.87 Å."}, "D": {"r2SCAN_energy_eV": 0.91, "is": "Al between the sites. Nearest to the guest are 4 Ga at 2.60 to 2.61 Å and 6 P at 2.69 to 2.72 Å."}, "E": {"r2SCAN_energy_eV": 1.0, "is": "Al 0.8 Å from a site of Ga, with a displaced Ga atom 2.3 Å from it. Nearest to the guest are 1 Ga at 2.32 Å and 3 P at 2.33 Å."}}, "hops": [{"hop": 1, "between": ["E", "A"], "largest_moves": "Ga by 2.5 Å, P by 1.3 Å and Al by 0.7 Å", "r2SCAN_energies_along_it_eV": [1.0, 1.09, 1.19, 1.06, 0.7, 0.2, 0.0]}, {"hop": 2, "between": ["D", "E"], "largest_moves": "Al by 1.6 Å, Ga by 1.3 Å and P by 1.2 Å", "r2SCAN_energies_along_it_eV": [0.91, 0.97, 1.17, 1.32, 1.13, 1.01], "is_the_highest": true}], "a_sequence_of_hops_that_repeats": [1, 2, 2, 1], "at_the_highest_saddle": "Nearest to the guest are 1 Ga at 2.37 Å, 3 P at 2.38 to 2.39 Å and 3 Ga at 2.91 to 2.92 Å."}, "r2SCAN_as_relaxed_by_sites_in_the_supercell_eV": {"64": 1.43, "216": 1.32, "64, for the larger cell's form and saddle": 1.43}, "structures": {"about": "The cells are the host's r²SCAN ones. The atoms are those within 4.5 Å of the guest, in Å from it, as r²SCAN relaxed them. The saddle needn't lie beside the lowest form.", "space_group": "F-43m (216)", "conventional_cell_ang": [[5.451, 0.0, 0.0], [0.0, 5.451, 0.0], [0.0, 0.0, 5.451]], "supercell_ang": [[0.0, -16.353, 0.0], [-16.353, 0.0, 0.0], [0.0, 0.0, -16.353]], "lowest_form": ["Al 0.00 0.00 0.00", "P 1.35 1.35 -1.35", "P 1.37 -1.42 1.42", "P -1.43 1.36 1.42", "P -1.43 -1.42 -1.37", "Ga -1.48 -1.47 1.46", "Ga 2.69 2.69 0.05", "Ga 2.69 -0.05 -2.70", "Ga -0.06 2.69 -2.69", "Ga 2.71 -0.04 2.79", "Ga 2.71 -2.79 0.04", "Ga -0.04 2.71 2.79", "Ga -0.04 -2.79 -2.71", "Ga -2.80 2.71 0.04", "Ga -2.80 -0.04 -2.71", "Ga 0.11 -2.89 2.89", "Ga -2.90 0.11 2.90", "Ga -2.91 -2.89 -0.12", "P 4.05 1.32 1.41", "P 1.31 4.05 1.41", "P 4.04 -1.41 -1.32", "P 1.31 -1.41 -4.05", "P -1.42 4.05 -1.32", "P -1.42 1.32 -4.05"], "highest_saddle": ["Al 0.00 0.00 0.00", "Ga 1.36 1.37 -1.37", "P -0.56 2.24 0.57", "P -0.56 -0.57 -2.24", "P 2.25 -0.55 0.55", "Ga 0.93 -1.95 1.95", "Ga -1.95 -1.96 -0.92", "Ga -1.95 0.92 1.96", "P -3.19 -0.48 0.48", "P -0.47 -0.48 3.20", "P -0.47 -3.20 0.48", "Ga -1.85 3.60 -0.90", "Ga -1.85 0.90 -3.60", "Ga 0.91 3.60 1.86", "Ga 0.91 -1.86 -3.60", "Ga 3.61 0.90 1.86", "Ga 3.61 -1.86 -0.90"]}, "warnings_in_any_run_including_those_set_aside": {"cutoff_below_recommended": "The cutoff of 420 eV is below the recommended 500 eV.", "neb_end_point": "The last end point has a residual force of 0.0787 eV/Å, so the barrier from this end point is underestimated.", "lost_moment": "An atom or the cell lost its initial magnetic moment.", "barrier_in_doubt": "Irregular forces or failed SCFs left it unclear whether the highest-energy image is a first-order saddle point."}, "run_times": ["a first look at one charge, with several r²SCAN relaxations side by side, in our DFT code (65 atoms): 347 s on 16 vCPUs (AMD EPYC).", "a stretch of the search, which is many r²SCAN relaxations and elastic bands, in our DFT code, 3 runs (65 to 217 atoms): 6,170 to 8,746 s each on 16 vCPUs (AMD EPYC, Intel Xeon).", "r²SCAN single point, in our DFT code, 2 runs (65 atoms): 48 to 190 s each on 16 vCPUs (AMD EPYC, Intel Xeon).", "r²SCAN single point, at the higher cutoff and on the finer mesh, in our DFT code, 5 runs (217 atoms): 300 to 412 s each on 16 vCPUs (AMD EPYC).", "relaxations in r²SCAN and then in HSE06, in our DFT code, 2 runs (65 atoms): 167 to 182 s each on 16 vCPUs (AMD EPYC).", "elastic bands in r²SCAN and then in HSE06, with their ends' relaxations, in our DFT code, 3 runs (65 atoms): 751 to 944 s each on 16 vCPUs (AMD EPYC).", "HSE06 single point, in our DFT code (65 atoms): 139 s on 16 vCPUs (AMD EPYC).", "r²SCAN single points that test a closed shell against spin-polarised states, in our DFT code (217 atoms): 1,437 s on 16 vCPUs (Intel Xeon).", "r²SCAN and HSE06 single points that test a closed shell against spin-polarised states, in our DFT code, 2 runs (65 atoms): 876 to 907 s each on 16 vCPUs (AMD EPYC)."]}